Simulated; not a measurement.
{"series": "Ions by the loss of O from RhOIₙ, in the gas", "what_changes": "the number of I ligands, n", "about": "These values are gathered from the members' own records, and the series may have further members that aren't given here. A pair of members is compared in the methods that have both. The methods disagree on it if two put it in opposite orders, each by more than any stated margin, and it's otherwise too close to tell if one is within that margin. Signs are counted likewise. A percentage is null where the mean size is within the margin. Agreement between methods doesn't show that they're right.", "quantities": [{"quantity": "the threshold at 0 K of dissociative attachment, with the electron on what is lost, in eV", "methods_and_checks": ["A threshold is the least energy that an electron has to bring for the parts at rest, with no barrier or resonance calculated, and a negative one means that the step gives out energy. Single points in PySCF, in a triple-zeta basis with diffuse functions (quadruple zeta for CCSD(T)), on ωB97X-D3(BJ) structures, with a shared spin–orbit shift and, unless the value is vertical, zero-point energy. A member may never have been made. Each ion has the lowest form that any start reached. Other isomers weren't searched for, and may lie lower. Thresholds of attachment aren't checked against measurements."], "members": [{"member": "e⁻ + RhO → Rh + O⁻", "note": "The doublet of Rh lies too close to its quartet to be sure of its spin. One determinant may give only part of the spin–orbit lowering of the free Rh, so thresholds that produce it may be too high.", "ωB97M-V": 2.58, "PBE0-D3(BJ)": 2.6, "r²SCAN-D4": 2.92, "B2GP-PLYP-D3(BJ)": 2.89, "CCSD(T)": 2.72}, {"member": "e⁻ + RhOI → RhI + O⁻", "note": "ωB97M-V is 0.52 eV from CCSD(T) for this value, so the main value is unsure. CCSD(T) is unsure, since its triples move it by 0.63 eV for this value.", "ωB97M-V": 1.95, "PBE0-D3(BJ)": 2.27, "r²SCAN-D4": 2.76, "B2GP-PLYP-D3(BJ)": 2.65, "CCSD(T)": 2.47}, {"member": "e⁻ + RhOI2 → RhI2 + O⁻", "note": "The methods disagree on the spin of RhI2: the doublet is lower in B2GP-PLYP-D3(BJ), by up to 0.07 eV. The relaxed RhI2 is taken as the quartet in every method. ωB97M-V is 0.67 eV from CCSD(T) for this value, so the main value is unsure. Its own record has more doubts.", "ωB97M-V": 1.84, "PBE0-D3(BJ)": 2.16, "r²SCAN-D4": 2.67, "B2GP-PLYP-D3(BJ)": 2.97, "CCSD(T)": 2.51}], "agreement": {"margin": 0.05, "all methods": {"on_each_member's_sign": {"agree": 3, "disagree": 0}, "on_each_pair's_order": {"agree": 1, "disagree": 2}}, "PBE0-D3(BJ) against ωB97M-V": {"on_each_member's_sign": {"agree": 3, "disagree": 0}, "on_each_pair's_order": {"agree": 3, "disagree": 0}, "mean_difference": 0.22, "mean_absolute_difference_as_percent_of_the_mean_size": 10.4, "mean_absolute_difference_in_changes_between_members_as_percent_of_their_mean_size": 40.5}, "r²SCAN-D4 against ωB97M-V": {"on_each_member's_sign": {"agree": 3, "disagree": 0}, "on_each_pair's_order": {"agree": 3, "disagree": 0}, "mean_difference": 0.66, "mean_absolute_difference_as_percent_of_the_mean_size": 31.1, "mean_absolute_difference_in_changes_between_members_as_percent_of_their_mean_size": 66.2}, "B2GP-PLYP-D3(BJ) against ωB97M-V": {"on_each_member's_sign": {"agree": 3, "disagree": 0}, "on_each_pair's_order": {"agree": 1, "disagree": 2}, "mean_difference": 0.713, "mean_absolute_difference_as_percent_of_the_mean_size": 33.6, "mean_absolute_difference_in_changes_between_members_as_percent_of_their_mean_size": 110.8}, "CCSD(T) against ωB97M-V": {"on_each_member's_sign": {"agree": 3, "disagree": 0}, "on_each_pair's_order": {"agree": 2, "disagree": 0, "too_close_to_tell": 1}, "mean_difference": 0.443, "mean_absolute_difference_as_percent_of_the_mean_size": 20.9, "mean_absolute_difference_in_changes_between_members_as_percent_of_their_mean_size": 71.6}}}, {"quantity": "the threshold at 0 K of dissociative ionisation, in eV", "methods_and_checks": ["A threshold is the least energy that an electron has to bring for the parts at rest, with no barrier or resonance calculated, and a negative one means that the step gives out energy. Single points in PySCF, in a triple-zeta basis with diffuse functions (quadruple zeta for CCSD(T)), on ωB97X-D3(BJ) structures, with a shared spin–orbit shift and, unless the value is vertical, zero-point energy. A member may never have been made. Each ion has the lowest form that any start reached. Other isomers weren't searched for, and may lie lower. The check that follows covers only the members that are marked as within it. On 16 measured thresholds of dissociative ionisation (of halomethanes, three hydrides and three carbonyls), ωB97M-V is off by a mean of 0.25 eV (2.1%), which passes the limit of 3% that was set beforehand, as do its trends."], "members": [{"member": "e⁻ + RhO → Rh⁺ + O + 2 e⁻", "note": "ωB97M-V is 0.40 eV from CCSD(T) for this value, so the main value is unsure. CCSD(T) is unsure, since its triples move it by 0.83 eV for this value. Its own record has more doubts.", "ωB97M-V": 11.16, "PBE0-D3(BJ)": 11.49, "r²SCAN-D4": 12.11, "B2GP-PLYP-D3(BJ)": 11.66, "CCSD(T)": 11.55}, {"member": "e⁻ + RhOI → RhI⁺ + O + 2 e⁻", "note": "ωB97M-V is 0.41 eV from CCSD(T) for this value, so the main value is unsure. CCSD(T) is unsure, since its triples move it by 0.82 eV for this value. Its own record has more doubts.", "ωB97M-V": 11.71, "PBE0-D3(BJ)": 11.86, "r²SCAN-D4": 12.37, "B2GP-PLYP-D3(BJ)": 12.32, "CCSD(T)": 12.12}, {"member": "e⁻ + RhOI2 → RhI2⁺ (rearranged) + O + 2 e⁻", "note": "RhI2⁺ has 1 new I–I contact at a bonding distance (2.68 Å). So this value isn't comparable with an intact ion's. ωB97M-V is 0.76 eV from CCSD(T) for this value, so the main value is unsure. CCSD(T) is unsure, since its triples move it by 1.13 eV for this value.", "ωB97M-V": 11.9, "PBE0-D3(BJ)": 12.32, "r²SCAN-D4": 13.24, "B2GP-PLYP-D3(BJ)": 12.95, "CCSD(T)": 12.66}], "agreement": {"margin": 0.05, "all methods": {"on_each_member's_sign": {"agree": 3, "disagree": 0}, "on_each_pair's_order": {"agree": 3, "disagree": 0}}, "PBE0-D3(BJ) against ωB97M-V": {"on_each_member's_sign": {"agree": 3, "disagree": 0}, "on_each_pair's_order": {"agree": 3, "disagree": 0}, "mean_difference": 0.3, "mean_absolute_difference_as_percent_of_the_mean_size": 2.6, "mean_absolute_difference_in_changes_between_members_as_percent_of_their_mean_size": 36.5}, "r²SCAN-D4 against ωB97M-V": {"on_each_member's_sign": {"agree": 3, "disagree": 0}, "on_each_pair's_order": {"agree": 3, "disagree": 0}, "mean_difference": 0.983, "mean_absolute_difference_as_percent_of_the_mean_size": 8.5, "mean_absolute_difference_in_changes_between_members_as_percent_of_their_mean_size": 91.9}, "B2GP-PLYP-D3(BJ) against ωB97M-V": {"on_each_member's_sign": {"agree": 3, "disagree": 0}, "on_each_pair's_order": {"agree": 3, "disagree": 0}, "mean_difference": 0.72, "mean_absolute_difference_as_percent_of_the_mean_size": 6.2, "mean_absolute_difference_in_changes_between_members_as_percent_of_their_mean_size": 74.3}, "CCSD(T) against ωB97M-V": {"on_each_member's_sign": {"agree": 3, "disagree": 0}, "on_each_pair's_order": {"agree": 3, "disagree": 0}, "mean_difference": 0.52, "mean_absolute_difference_as_percent_of_the_mean_size": 4.5, "mean_absolute_difference_in_changes_between_members_as_percent_of_their_mean_size": 50.0}}}, {"quantity": "the threshold at 0 K of dissociative attachment, with the electron on what remains, in eV", "methods_and_checks": ["A threshold is the least energy that an electron has to bring for the parts at rest, with no barrier or resonance calculated, and a negative one means that the step gives out energy. Single points in PySCF, in a triple-zeta basis with diffuse functions (quadruple zeta for CCSD(T)), on ωB97X-D3(BJ) structures, with a shared spin–orbit shift and, unless the value is vertical, zero-point energy. A member may never have been made. Each ion has the lowest form that any start reached. Other isomers weren't searched for, and may lie lower. Thresholds of attachment aren't checked against measurements."], "members": [{"member": "e⁻ + RhO → Rh⁻ + O", "note": "One determinant may give only part of the spin–orbit lowering of the free Rh⁻, so thresholds that produce it may be too high.", "ωB97M-V": 3.04, "PBE0-D3(BJ)": 3.05, "r²SCAN-D4": 3.4, "B2GP-PLYP-D3(BJ)": 3.29, "CCSD(T)": 2.98}, {"member": "e⁻ + RhOI → RhI⁻ + O", "note": "ωB97M-V is 0.44 eV from CCSD(T) for this value, so the main value is unsure. In the reference determinant of CCSD(T), RhI⁻ is a mixture of spins (⟨S²⟩ is 1.34, against 0.75 for a pure doublet), which makes CCSD(T) less sure.", "ωB97M-V": 1.75, "PBE0-D3(BJ)": 2.06, "r²SCAN-D4": 2.58, "B2GP-PLYP-D3(BJ)": 2.35, "CCSD(T)": 2.19}, {"member": "e⁻ + RhOI2 → RhI2⁻ + O", "note": "ωB97M-V is 0.75 eV from CCSD(T) for this value, so the main value is unsure. CCSD(T) is unsure, since its triples move it by 1.10 eV for this value.", "ωB97M-V": -0.42, "PBE0-D3(BJ)": 0.13, "r²SCAN-D4": 0.85, "B2GP-PLYP-D3(BJ)": 0.66, "CCSD(T)": 0.33}], "agreement": {"margin": 0.05, "all methods": {"on_each_member's_sign": {"agree": 2, "disagree": 1}, "on_each_pair's_order": {"agree": 3, "disagree": 0}}, "PBE0-D3(BJ) against ωB97M-V": {"on_each_member's_sign": {"agree": 2, "disagree": 1}, "on_each_pair's_order": {"agree": 3, "disagree": 0}, "mean_difference": 0.29, "mean_absolute_difference_as_percent_of_the_mean_size": 16.7, "mean_absolute_difference_in_changes_between_members_as_percent_of_their_mean_size": 15.6}, "r²SCAN-D4 against ωB97M-V": {"on_each_member's_sign": {"agree": 2, "disagree": 1}, "on_each_pair's_order": {"agree": 3, "disagree": 0}, "mean_difference": 0.82, "mean_absolute_difference_as_percent_of_the_mean_size": 47.2, "mean_absolute_difference_in_changes_between_members_as_percent_of_their_mean_size": 26.3}, "B2GP-PLYP-D3(BJ) against ωB97M-V": {"on_each_member's_sign": {"agree": 2, "disagree": 1}, "on_each_pair's_order": {"agree": 3, "disagree": 0}, "mean_difference": 0.643, "mean_absolute_difference_as_percent_of_the_mean_size": 37.0, "mean_absolute_difference_in_changes_between_members_as_percent_of_their_mean_size": 24.0}, "CCSD(T) against ωB97M-V": {"on_each_member's_sign": {"agree": 2, "disagree": 1}, "on_each_pair's_order": {"agree": 3, "disagree": 0}, "mean_difference": 0.377, "mean_absolute_difference_as_percent_of_the_mean_size": 24.0, "mean_absolute_difference_in_changes_between_members_as_percent_of_their_mean_size": 23.4}}}]}